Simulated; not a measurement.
{"formula": "CsNa2MoF6", "space_group": "P2_1/c", "property": "refractive index and optical absorption", "method": {"name": "r²SCAN+U by independent particles, moved to HSE06's gap, without excitons, local fields, phonons or spin–orbit coupling", "program": "dft", "known_error": "We have no test on magnets, and in our tests on 54 other crystals with direct gaps over 1.2 eV, it missed the refractive index measured below the gap by 3% on average."}, "notes": ["In a magnet one shift for all transitions is crude, and those within an ion's own shell, which colour many such crystals, are missing.", "The onsets share the error of HSE06's gap. In our one test on a magnet of a 4d or 5d metal HSE06's gap was about 2 eV wider than the measured one, and in 44 magnetic insulators of 3d metals it missed by 0.7 eV on average.", "The remaining notes are on the crystal's structure and ground state.", "The gap in r²SCAN+U may be too narrow, but a U on Mo or W can also open a gap in a crystal that is really a metal.", "r²SCAN+U can choose the wrong magnetic order, or give one to a crystal that really has none."], "caution": "The crystal's structure or ground state is in some doubt; see the notes after the results.", "values": {"refractive_index_at_long_wavelengths": 1.49, "electronic_permittivity": 2.22, "refractive_index_at_589_nm": 1.5, "birefringence_at_long_wavelengths": 0.009, "birefringence_at_589_nm": 0.009, "abbe_number": 62, "onset_of_direct_absorption_at_1_per_μm_eV": 6.97, "onset_above_band_gap_eV": 3.11, "onset_of_direct_absorption_at_10_per_μm_eV": 8.26, "direct_absorption_at_589_nm_per_μm": 0, "efficiency_of_an_ideal_solar_cell_0.5_μm_thick_by_direct_absorption_percent": 0.0}, "structure": {"cell": {"a": 6.394, "b": 6.245, "c": 10.574, "beta": 126.53}, "sites": [["Cs", "2a", 0, 0, 0], ["Na", "4e", 0.3132, 0.034, 0.7894], ["Mo", "2d", 0.5, 0, 0.5], ["F", "4e", 0.1107, 0.5824, 0.8406], ["F", "4e", 0.4111, 0.1902, 0.015], ["F", "4e", 0.4854, 0.627, 0.1772]], "relaxed_in": "r²SCAN+U (U = 2.7 eV on Mo)", "starting_structure": "a calculated one from the Alexandria database"}, "ground_state": {"method": "r²SCAN+U", "program": "dft", "energy_above_hull_meV_per_atom": 59, "magnetic_order": "ferromagnetic", "kind_of_order_is_decided_in_this_method": false}, "notes_on_the_results": {"notes": ["Every transition is moved up by 0.02 eV, which makes the least direct gap 3.93 eV, as in HSE06. The band gap in HSE06 is 3.86 eV, and without a phonon or the flip of a spin nothing is absorbed between the two.", "The transition across r²SCAN+U's least direct gap, at Γ, is forbidden or nearly so: its Kane energy 2|p|²/m is under 0.01 eV. No transition at that point up to 3.0 eV higher has a mean Kane energy of 1 eV.", "Direct absorption that is under 1 per μm, but can still matter in a thick piece, begins at the least direct gap of 3.93 eV.", "Some polarisation reaches 1 per μm at 6.81 eV, and at 7.36 eV all of them do, a spread of 0.55 eV. The first polarisation lies along c and the last at 24° from a, 78° apart. In between, the strongest absorption falls back to 1.1 per μm, at 7.24 eV.", "Up to 11 eV, the mean ε₂, smoothed by 0.1 eV, has peaks of 2.4 at 8.9 eV and 2.3 at 9.7 eV.", "The remaining notes are on the crystal's structure and ground state.", "The magnetic order is undecided, since the lowest states are too close to rank with confidence.", "The gap depends on the order: in r²SCAN+U and on the same k-points, another state, with opposed spins and no net moment, has a gap that is 0.05 eV wider."]}, "run_times": {"this_property": ["HSE06 single point with band energies (20 atoms, 18 k-points, bands at 7 k-points, spin-polarised): 38 s on 16 vCPUs (Intel Xeon).", "PBEsol+U single point (20 atoms, 8 k-points, spin-polarised): 13 s on 4 vCPUs (Intel Xeon).", "HSE06 single point (20 atoms, 18 k-points, spin-polarised): 27 s on 16 vCPUs (Intel Xeon).", "r²SCAN+U single point with independent-particle optics (20 atoms, 120 k-points, 60-point k-mesh for the optics, 165 bands, k·p interpolation between the k-points, spin-polarised): 79 s on 16 vCPUs (Intel Xeon).", "r²SCAN+U single point with independent-particle optics (20 atoms, 120 k-points, 1 k-point for the optics, 48 empty bands, spin-polarised): 57 s on 16 vCPUs (Intel Xeon).", "Together these used 54 vCPU-minutes."]}}